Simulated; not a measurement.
{"film": "amorphous Ga–Zn oxide (Ga:Zn = 1:1)", "defect": "two H in an oxygen vacancy", "method": "Plane-wave PAW DFT in VASP 6.6.1, with the potentials In_d, Ga_d_GW, Zn, O and H, at 450 eV, in a periodic amorphous cell of about 72 metal atoms, made self-consistent at the one k-point (¼, ¼, ¼). Each run begins with a rough one in PBEsol, which in a charged cell gives a BRMIX warning, as it starts from neutral atoms. Every run is a single point at a structure that r²SCAN relaxed in our DFT code, in a cell that a learned potential had quenched. A defect's structure is a minimum from a search about one site. It needn't be the lowest there, nor its charge the stable one. The cell has one defect for about 100 O, and a uniform background cancels any charge. Its O are matched to the perfect film's by the least movement, which also names any vacant site, and a distance from the defect is from the nearest of that site and its H. r²SCAN and LAK are meta-GGAs, and HSE06 is a screened hybrid. A shift is a core electron's binding energy, as XPS sees it, less its element's mean in the perfect cell. An initial-state shift has no hole, and is that of the depth of r²SCAN's 1s level, for the metals too. A shift with the hole comes from the cost in total energy of taking an electron from one atom's O 1s, In 3d, Ga 2p or Zn 2p shell and out of the cell, while the valence electrons relax, without spin, and the atoms and the other core electrons are held. That cost less the 1s level's depth is set against its mean over eight O, or two atoms of that metal, drawn at random from the perfect cell, and the difference is added to the initial-state shift. A defect's cell is aligned with the perfect one on the levels of the half of the atoms that lie furthest from the defect. The atoms described are any hydroxyl's O, the nearest metal to any H on metal and, where electrons are trapped, the nearby metal or pair of metals whose spheres gain most s electrons in r²SCAN. Beside an H, those must also match the metals that hold the electrons in our DFT code. If that leaves no O or no metal, the most changed one is added, which is that within 4 Å whose 1s level the defect moves most, up or down. In, Ga and Zn count as bonded to O within 2.65, 2.35 and 2.5 Å, and to H within 2.45, 2.2 and 2.25, and H to O within 1.3. Sites with no such form, which can be most of them, give no value. Two sites that lead to one form count once, and a quantity is over those that have it in all its methods.", "film's_making": "The film is modelled by 8 cubic, periodic and stoichiometric cells of 162 atoms, with no surface and no hydrogen of their own. A learned potential cooled each from a melt, at 10 K/ps from 1,900 to 700 K, at no pressure. r²SCAN relaxed the cells to zero pressure, though a cube keeps a shear stress of about 1 GPa, and aged them: it put a vacancy (neutral, and +2) or a proton at each O, or a hydride beside each metal atom, relaxed, undid that and relaxed again, and kept any form that was over 0.04 eV lower with no O–O or metal–metal bond. A wider search can still find lower ones. A sputtered or ALD film isn't made so, and its structure may differ.", "known_errors": "An initial-state shift can have the wrong sign beside a defect: in our first 450 or so defects, r²SCAN's hole added 0.4 to 1.0 eV at a hydroxyl, and took 0.3 to 1.0 eV from a metal with trapped electrons, 0.2 ± 0.1 from a hydride's metal and 0.1 ± 0.2 from an O beside a vacancy. Beside a charged defect that was alone, with no free carriers, the shifts would be roughly 0.2 eV higher for each positive charge and lower for each negative one, which can be 100% of them, and that isn't added. The few drawn atoms leave the zero of the shifts with a hole unsure by about 0.04 eV, or 8% of a shift of 0.5 eV. In five defects' cells, a cutoff of 600 eV or four k-points moved r²SCAN's shifts by at most 0.01 eV, or 2% of their mean size. Between gases, such shifts were within about 5% of those of PySCF with all electrons, though each metal had only two or three gases. No larger cell was tried, and no second code has repeated a film.", "lab_check": "Against hydroxyls' measured O 1s shifts in eight crystalline hydroxides and oxyhydroxides, r²SCAN's were 14% (0.16 eV) off on average, mostly too small, which passes our bar of 25%. LAK's and HSE06's were 12% off. In amorphous InGaZnO₄, ZnGa₂O₄ and ZnAl₂O₄, seven separations of O 1s from a metal's line, less the same in that metal's own oxide, were 92% (0.23 eV) off in r²SCAN, which misses that bar, though the sources themselves scatter by 0.1 to 0.3 eV. The shifts of metal–metal bonds in GaSe and InSe had the right sign and were 33% too small, but are too few for a test. No shift at a vacancy or a hydride was checked.", "summary_of": "XPS shifts", "density_g/cm³": 5.17, "cells": 8, "the Ga 2p shift of the nearest metal to an H on metal at charge +2, with the hole, in eV": {"values": 7, "how_many_of_those_are_of_a_form_that": {"leaves a lasting rearrangement of the film": 2}, "mean": {"r²SCAN": 0.42, "LAK": 0.43, "HSE06": 0.44}, "standard_deviation": {"r²SCAN": 0.19, "LAK": 0.2, "HSE06": 0.21}, "least": {"r²SCAN": 0.07, "LAK": 0.06, "HSE06": 0.06}, "most": {"r²SCAN": 0.63, "LAK": 0.68, "HSE06": 0.7}}, "the Ga 2p shift of the nearest metal to an H on metal at charge 0, with the hole, in eV": {"values": 9, "how_many_of_those_are_of_a_form_that": {"leaves a lasting rearrangement of the film": 4}, "mean": {"r²SCAN": -0.01, "LAK": 0.0, "HSE06": -0.02}, "standard_deviation": {"r²SCAN": 0.34, "LAK": 0.35, "HSE06": 0.37}, "least": {"r²SCAN": -0.59, "LAK": -0.57, "HSE06": -0.64}, "most": {"r²SCAN": 0.37, "LAK": 0.41, "HSE06": 0.4}, "mean_by_the_atom's_neighbours,_or_for_a_hydroxyl's_H_by_its_O's": {"3 O and 1 H (6 values)": {"r²SCAN": -0.13, "LAK": -0.13, "HSE06": -0.15}, "4 O and 1 H (3 values)": {"r²SCAN": 0.23, "LAK": 0.27, "HSE06": 0.24}}}, "the O 1s shift of a hydroxyl's O at charge +2, with the hole, in eV": {"values": 8, "how_many_of_those_are_of_a_form_that": {"leaves a lasting rearrangement of the film": 2}, "mean": {"r²SCAN": 1.54, "LAK": 1.66, "HSE06": 1.57}, "standard_deviation": {"r²SCAN": 0.28, "LAK": 0.28, "HSE06": 0.29}, "least": {"r²SCAN": 1.24, "LAK": 1.36, "HSE06": 1.24}, "most": {"r²SCAN": 1.94, "LAK": 2.1, "HSE06": 1.98}, "mean_by_the_atom's_neighbours,_or_for_a_hydroxyl's_H_by_its_O's": {"Ga2 (3 values)": {"r²SCAN": 1.76, "LAK": 1.9, "HSE06": 1.81}, "Zn3 (3 values)": {"r²SCAN": 1.41, "LAK": 1.51, "HSE06": 1.44}}}, "the O 1s shift of the most changed O within 4 Å at charge 0, with the hole, in eV": {"values": 8, "how_many_of_those_are_of_a_form_that": {"leaves a lasting rearrangement of the film": 3}, "mean": {"r²SCAN": 0.05, "LAK": 0.05, "HSE06": 0.05}, "standard_deviation": {"r²SCAN": 0.52, "LAK": 0.52, "HSE06": 0.55}, "least": {"r²SCAN": -0.92, "LAK": -0.89, "HSE06": -0.95}, "most": {"r²SCAN": 0.54, "LAK": 0.54, "HSE06": 0.57}}, "the Zn 2p shift of the nearest metal to an H on metal at charge 0, with the hole, in eV": {"values": 7, "how_many_of_those_are_of_a_form_that": {"leaves a lasting rearrangement of the film": 2}, "mean": {"r²SCAN": 0.07, "LAK": 0.04, "HSE06": 0.05}, "standard_deviation": {"r²SCAN": 0.21, "LAK": 0.21, "HSE06": 0.21}, "least": {"r²SCAN": -0.13, "LAK": -0.16, "HSE06": -0.19}, "most": {"r²SCAN": 0.49, "LAK": 0.47, "HSE06": 0.46}}, "the change from the perfect film in the mean initial-state shift of the O other than a hydroxyl's within 4 Å of the defect at charge +2, in eV": {"values": 8, "how_many_of_those_are_of_a_form_that": {"leaves a lasting rearrangement of the film": 2}, "mean": {"r²SCAN": 0.19}, "standard_deviation": {"r²SCAN": 0.08}, "least": {"r²SCAN": 0.06}, "most": {"r²SCAN": 0.31}}, "the change from the perfect film in the mean initial-state shift of the O within 4 Å of the defect at charge 0, in eV": {"values": 8, "how_many_of_those_are_of_a_form_that": {"leaves a lasting rearrangement of the film": 3}, "mean": {"r²SCAN": 0.02}, "standard_deviation": {"r²SCAN": 0.09}, "least": {"r²SCAN": -0.13}, "most": {"r²SCAN": 0.15}}, "the change from the perfect film in the number of the cell's O other than a hydroxyl's with an initial-state shift of over +0.8 eV at charge +2": {"values": 8, "how_many_of_those_are_of_a_form_that": {"leaves a lasting rearrangement of the film": 2}, "mean": {"r²SCAN": 1.25}, "standard_deviation": {"r²SCAN": 1.28}, "least": {"r²SCAN": 0.0}, "most": {"r²SCAN": 3.0}}, "the change from the perfect film in the number of the cell's O with an initial-state shift of over +0.8 eV at charge 0": {"values": 8, "how_many_of_those_are_of_a_form_that": {"leaves a lasting rearrangement of the film": 3}, "mean": {"r²SCAN": 0.62}, "standard_deviation": {"r²SCAN": 1.3}, "least": {"r²SCAN": -1.0}, "most": {"r²SCAN": 3.0}}}